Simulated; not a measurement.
{"formula": "HfHTeBr", "space_group": "R3m", "property": "band gap", "method": {"name": "HSE06, without phonons or spin–orbit coupling, but for the values that name the coupling", "program": "dft", "known_error": "In our tests on 150 semiconductors to which it gave 1 to 4 eV, HSE06 missed the measured gap by 0.3 eV on average, and was up to about 1 eV too narrow in ionic ones."}, "notes": ["HSE06's band edges were sought on its k-mesh, at points where the ground state's bands lie at or near their edges, and where its own levels pointed to a narrower gap. So a place that symmetry doesn't fix is usually taken from those bands, and is only rough.", "The change that spin–orbit coupling makes to the gap is from HSE06 made self-consistent with it.", "In our tests on 16 gaps under 4 eV, HSE06 with the coupling was 0.2 eV narrower than measured on average, and it can be 1 eV narrower in an ionic crystal.", "Coordinates of k are in the reciprocal axes of the conventional cell."], "values": {"band_gap_eV": 2.14, "gap_type": "indirect", "valence_top_at": "near k = (0.02, 0.07, 1.5)", "conduction_bottom_at": "near k = (0.21, 0.01, 0.08)", "least_direct_gap_eV": 2.52, "least_direct_gap_at": "near k = (0.2, 0, 0.1)", "band_gap_with_spin_orbit_eV": 1.87, "least_direct_gap_with_spin_orbit_eV": 2.34}, "structure": {"cell": {"a": 3.649, "c": 21.648}, "sites": [["Hf", "3a", 0, 0, 0], ["H", "3a", 0, 0, 0.3349], ["Te", "3a", 0, 0, 0.577], ["Br", "3a", 0, 0, 0.7533]], "relaxed_in": "r²SCAN+rVV10", "starting_structure": "a calculated one from the Alexandria database"}, "ground_state": {"method": "r²SCAN+rVV10", "program": "dft", "energy_above_hull_meV_per_atom": 0, "band_gap_eV": 1.77, "band_gap_with_spin_orbit_eV": 1.53, "magnetic_order": "none"}, "run_times": {"this_property": ["HSE06 single point with band energies, 2 runs (4 atoms): 17 s (49 k-points, bands at 5 k-points) and 21 s (128 k-points, bands at 3 k-points) on 16 vCPUs (Intel Xeon).", "HSE06+SOC single point with band energies (4 atoms, 49 k-points, bands at 5 k-points): 75 s on 16 vCPUs (Intel Xeon).", "Together these used 30 vCPU-minutes."]}}